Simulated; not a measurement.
{"material": "amorphous SiO₂/largely crystalline HfO₂ with an oxide layer of 75% Ti and 25% Tc", "family": "dipole layers between amorphous silica and largely crystalline hafnia", "design": {"dopant": "Tc", "codopant": "Ti", "share": 75}, "added_cations_1e14_per_cm2": {"Tc": 1.81, "Ti": 5.44}, "method": "Learned potentials made this structure. NEP89 quenched the two films, and PET-MAD relaxed them, and then, with every mass set to 25 u, melted the middle of the stack at 5000 K, held it at 3200 K for 4.5 ps, cooled it to 1400 K in 9 ps and then to 100 K, and relaxed it. r²SCAN at 500 eV (PAW, Γ point, dipole correction) then relaxed it for up to 12 steps, towards 0.12 eV/Å. Atoms tagged 0 stayed where the potentials put them, and those tagged 2 moved as one body. The undoped stacks' and crystalline oxides' values were calculated beforehand in the DFT code, with the same PAW files. A threshold shift is the vacuum step of a blank, which is the same stack with a layer of HfO₂, less this stack's. In trials with Tc alone, no chain of bonds joined the silica to the hafnia in 8 of 11 cells. The shift of such a cell is that of two separate faces with the oxide between them, and not of a bonded gate stack.", "check_against_measurements": "This method missed its check: for six elements, differences between mean shifts were 0.32 V off, where 0.25 was allowed and predicting no change gives 0.44. That supports a large change's direction, and not its size. The other quantities are unchecked. No measured shift was compared for Tc. Measured with Ti alone, in other stacks: about +0.25 V for 1 nm of its oxide (Maeng et al., Applied Physics Letters 96, 082905, 2010).", "limits": "There is no silicon channel, gate metal or fixed charge, and the layer was put at the interface by hand. The potentials have no explicit long-range electrostatics. PET-MAD's energies favour large dipoles more than r²SCAN's do, so it probably exaggerates differences between layers. The slab's free faces can set its gap. The melt's height is fixed by an assumed volume for each oxide, which the added thickness mostly repeats.", "note": "This is one small glass. Its step scatters from glass to glass by 0.6 to 1.2 V, depending on the layer, so only the mean of many is a prediction. A state's shares are as the DFT code divides it among the atoms, and another division would give other shares.", "zero_of_the_shifts": "The blank only adds HfO₂ to HfO₂, which should shift nothing, yet its vacuum step lies 0.26 ± 0.05 V from that of the stack with no layer, for an unknown cause. So the zero of these shifts is unsure by about that much, and those from the blank were mostly more negative than the measured ones.", "threshold_shift_of_all_cells_V": {"mean": -0.349, "standard_error": 0.079, "cells": 114, "mean_from_the_stack_with_no_layer": -0.101}, "r2SCAN": {"vacuum_step_hafnia_less_silica_eV": -2.463, "slab_gap_eV": 0.394, "highest_filled_state_shares": {"O": 0.96, "Si": 0.02, "Hf": 0.02, "Ti": 0.0, "Tc": 0.0}, "lowest_empty_state_shares": {"O": 0.48, "Si": 0.0, "Hf": 0.03, "Ti": 0.0, "Tc": 0.49}, "threshold_shift_V": 0.893, "largest_force_left_eV_per_angstrom": 0.087, "dopants": {"Tc": {"effective_coordination_number": 4.37, "oxygen_bond_angstrom": 1.763, "share_of_its_oxygens_on_Si": 0.0, "share_of_its_oxygens_on_Hf": 0.7}, "Ti": {"effective_coordination_number": 4.41, "oxygen_bond_angstrom": 1.875, "share_of_its_oxygens_on_Si": 0.17, "share_of_its_oxygens_on_Hf": 0.71}}, "Si_O_Si_bridges": 45, "oxygens_on_one_Si": 6, "O_O_bonds": 0}, "structure_from_the_learned_potentials": {"cell_angstrom": [10.5, 10.5, 30.0], "elements": "O Si Si O O Si Si O O Si O O O O O O Si Si O O O O O Si O O O O O Si O O Si Si Si O O O O O Si O Si O O Si O Si O O O O O O Si Si Si O Si O Si O O O O O Si Si Si O O O O O O O Hf O O Hf Hf O Hf O Hf O O Hf O O O Hf O O Hf O Hf O O Hf O O O O Hf O O O Hf Hf O O O Hf O Hf O Hf O O O Hf O Hf O Hf O O O Hf O O Hf O O Hf O Hf O O O Hf O O Ti Tc O O O Ti Ti O O O Ti O O Ti Tc Ti O O O O O O O O O O O", "tags": "011101101001001000001100111100000101100011010011010001100011010011011000122121121211212112122221111211222212211222212111211221121211122122112122111111111111111111111111111", "positions_angstrom": [[3.617, 1.126, 7.484], [0.034, 2.713, 11.134], [8.102, 1.109, 12.035], [8.079, 0.816, 10.408], [2.63, 7.328, 5.658], [6.934, 5.958, 11.802], [2.976, 2.003, 11.548], [6.095, 4.151, 5.895], [7.456, 7.078, 12.833], [1.507, 3.139, 6.28], [9.418, 0.23, 6.112], [1.902, 7.971, 10.152], [2.141, 4.634, 6.041], [0.182, 6.115, 6.104], [6.148, 2.967, 10.248], [10.441, 2.784, 5.948], [6.279, 2.517, 6.085], [1.749, 6.162, 6.434], [7.219, 9.412, 6.963], [8.988, 1.961, 8.034], [3.243, 0.577, 12.228], [1.142, 1.031, 19.254], [2.459, 2.173, 5.384], [8.832, 9.543, 7.064], [6.35, 4.548, 12.396], [4.277, 8.876, 10.901], [10.424, 6.814, 11.046], [1.965, 8.886, 12.391], [9.32, 8.074, 6.668], [2.61, 7.685, 8.753], [4.846, 8.746, 6.424], [6.202, 2.205, 7.684], [6.778, 5.261, 6.885], [4.235, 9.242, 15.071], [9.443, 6.507, 7.04], [10.245, 4.194, 10.441], [6.73, 1.904, 12.458], [1.699, 2.822, 7.875], [9.465, 6.393, 8.671], [7.808, 2.2, 5.633], [1.305, 7.489, 11.618], [5.682, 6.612, 11.01], [3.26, 8.761, 6.201], [1.734, 6.53, 12.848], [5.09, 1.649, 5.368], [9.194, 1.832, 6.41], [2.968, 1.644, 9.966], [3.499, 9.484, 12.213], [9.324, 9.931, 8.563], [8.102, 5.599, 10.749], [3.969, 6.852, 9.067], [2.619, 8.9, 7.679], [6.53, 4.688, 8.385], [0.041, 1.522, 10.0], [5.846, 3.109, 11.832], [3.077, 2.262, 8.511], [6.088, 8.315, 7.331], [6.265, 6.781, 6.84], [9.608, 5.718, 10.193], [1.52, 2.69, 11.835], [3.602, 1.123, 5.854], [4.224, 2.952, 12.004], [8.343, 5.433, 6.54], [1.749, 6.509, 8.041], [8.176, 10.204, 12.849], [2.872, 8.421, 15.261], [5.746, 3.326, 8.762], [9.224, 0.91, 9.266], [5.001, 7.678, 10.058], [5.972, 8.356, 8.963], [3.092, 10.142, 5.351], [4.138, 3.494, 8.612], [3.777, 4.291, 18.984], [0.253, 7.952, 22.626], [0.302, 9.703, 24.58], [6.076, 5.862, 16.448], [1.668, 9.702, 23.106], [0.754, 7.276, 18.681], [1.244, 4.393, 19.057], [6.917, 2.695, 23.124], [0.021, 7.882, 20.502], [5.505, 0.95, 22.636], [2.494, 2.756, 19.294], [3.906, 1.026, 18.827], [9.508, 4.446, 24.216], [7.712, 1.396, 14.992], [8.36, 9.699, 24.646], [5.131, 4.425, 20.557], [0.381, 6.688, 15.908], [8.028, 4.445, 22.837], [9.019, 3.769, 14.671], [6.916, 6.196, 23.124], [3.103, 9.7, 24.64], [8.362, 6.199, 24.646], [1.667, 2.701, 23.103], [6.622, 1.093, 18.957], [2.558, 6.135, 18.936], [9.497, 10.177, 20.854], [8.341, 6.533, 17.649], [6.92, 9.697, 23.119], [1.443, 9.449, 20.894], [4.214, 9.771, 20.679], [5.546, 2.695, 24.596], [5.501, 4.444, 22.638], [1.666, 6.202, 23.105], [2.783, 7.952, 22.822], [8.828, 4.591, 19.307], [8.031, 7.947, 22.832], [9.507, 7.948, 24.216], [10.435, 4.607, 20.569], [6.594, 6.163, 20.975], [5.502, 7.94, 22.637], [8.361, 2.695, 24.649], [9.509, 0.948, 24.215], [5.547, 6.193, 24.596], [9.755, 7.84, 17.035], [0.251, 4.45, 22.624], [5.318, 0.978, 20.495], [8.211, 7.926, 15.393], [10.266, 1.66, 16.125], [0.304, 2.701, 24.581], [2.679, 9.806, 19.332], [6.633, 2.759, 20.982], [4.25, 4.449, 24.218], [5.546, 9.697, 24.587], [7.778, 2.875, 19.258], [1.35, 6.226, 20.972], [2.785, 0.949, 22.82], [10.162, 9.603, 18.193], [4.25, 7.948, 24.218], [4.044, 2.63, 20.785], [6.265, 4.396, 18.87], [8.049, 10.016, 19.147], [2.781, 4.454, 22.822], [0.303, 6.199, 24.582], [1.235, 7.688, 14.488], [0.256, 0.955, 22.624], [4.251, 0.948, 24.216], [3.465, 8.017, 19.056], [1.28, 2.651, 21.026], [8.034, 0.947, 22.829], [5.15, 7.861, 20.419], [3.104, 2.7, 24.632], [3.104, 6.202, 24.637], [6.741, 7.603, 16.743], [10.35, 1.208, 20.584], [9.318, 6.249, 20.936], [3.473, 5.849, 17.195], [5.455, 8.534, 15.875], [0.604, 0.063, 16.975], [7.897, 6.355, 19.469], [2.311, 2.32, 17.25], [0.239, 9.322, 15.731], [4.846, 3.008, 16.66], [4.951, 4.765, 17.302], [6.726, 9.738, 20.847], [4.152, 0.312, 15.541], [8.398, 8.453, 13.615], [8.761, 2.486, 15.707], [3.848, 1.502, 16.9], [7.984, 3.058, 17.152], [9.314, 2.71, 20.902], [10.09, 8.183, 13.335], [9.371, 2.195, 12.183], [8.668, 8.093, 19.673], [4.034, 6.159, 20.579], [7.693, 9.181, 17.445], [4.494, 9.185, 13.451], [9.161, 1.314, 18.989], [2.288, 10.116, 17.363], [6.243, 7.449, 18.8]]}, "structure_after_r2SCAN": {"cell_angstrom": [10.5, 10.5, 30.0], "elements": "O Si Si O O Si Si O O Si O O O O O O Si Si O O O O O Si O O O O O Si O O Si Si Si O O O O O Si O Si O O Si O Si O O O O O O Si Si Si O Si O Si O O O O O Si Si Si O O O O O O O Hf O O Hf Hf O Hf O Hf O O Hf O O O Hf O O Hf O Hf O O Hf O O O O Hf O O O Hf Hf O O O Hf O Hf O Hf O O O Hf O Hf O Hf O O O Hf O O Hf O O Hf O Hf O O O Hf O O Ti Tc O O O Ti Ti O O O Ti O O Ti Tc Ti O O O O O O O O O O O", "tags": "011101101001001000001100111100000101100011010011010001100011010011011000122121121211212112122221111211222212211222212111211221121211122122112122111111111111111111111111111", "positions_angstrom": [[3.617, 1.126, 7.484], [0.006, 2.726, 11.109], [8.082, 1.136, 11.994], [8.058, 0.827, 10.386], [2.63, 7.328, 5.658], [6.913, 5.998, 11.83], [2.937, 2.047, 11.535], [6.095, 4.151, 5.895], [7.446, 7.088, 12.911], [1.507, 3.139, 6.28], [9.418, 0.23, 6.112], [1.887, 7.984, 10.14], [2.141, 4.634, 6.041], [0.182, 6.115, 6.104], [6.143, 2.988, 10.257], [10.441, 2.784, 5.948], [6.279, 2.517, 6.085], [1.749, 6.162, 6.434], [7.219, 9.412, 6.963], [8.988, 1.961, 8.034], [3.099, 0.609, 12.226], [1.24, 1.295, 19.408], [2.459, 2.173, 5.384], [8.832, 9.543, 7.064], [6.327, 4.575, 12.402], [4.232, 8.918, 10.864], [10.431, 6.786, 11.051], [1.948, 8.864, 12.392], [9.32, 8.074, 6.668], [2.61, 7.685, 8.753], [4.846, 8.746, 6.424], [6.202, 2.205, 7.684], [6.778, 5.261, 6.885], [4.215, 9.434, 14.991], [9.443, 6.507, 7.04], [10.175, 4.189, 10.42], [6.713, 1.916, 12.446], [1.699, 2.822, 7.875], [9.465, 6.393, 8.671], [7.808, 2.2, 5.633], [1.315, 7.46, 11.571], [5.666, 6.692, 11.068], [3.26, 8.761, 6.201], [1.786, 6.509, 12.802], [5.09, 1.649, 5.368], [9.194, 1.832, 6.41], [2.96, 1.655, 9.971], [3.453, 9.54, 12.16], [9.324, 9.931, 8.563], [8.081, 5.676, 10.775], [3.969, 6.852, 9.067], [2.619, 8.9, 7.679], [6.53, 4.688, 8.385], [0.03, 1.512, 10.009], [5.826, 3.13, 11.828], [3.077, 2.262, 8.511], [6.088, 8.315, 7.331], [6.265, 6.781, 6.84], [9.578, 5.726, 10.182], [1.49, 2.755, 11.813], [3.602, 1.123, 5.854], [4.208, 2.954, 12.022], [8.343, 5.433, 6.54], [1.749, 6.509, 8.041], [8.193, 10.239, 12.83], [2.887, 8.566, 15.222], [5.746, 3.326, 8.762], [9.219, 0.909, 9.252], [4.989, 7.704, 10.051], [5.972, 8.356, 8.963], [3.092, 10.142, 5.351], [4.138, 3.494, 8.612], [3.791, 4.672, 18.886], [0.32, 8.316, 22.51], [0.369, 10.067, 24.464], [6.075, 6.154, 16.372], [1.735, 10.065, 22.989], [0.844, 7.766, 18.559], [1.271, 4.768, 18.937], [6.984, 3.058, 23.008], [0.092, 8.247, 20.423], [5.573, 1.313, 22.519], [2.549, 3.119, 19.149], [3.947, 1.344, 18.691], [9.576, 4.809, 24.1], [7.714, 1.638, 14.886], [8.428, 10.063, 24.53], [5.158, 4.781, 20.468], [0.454, 6.801, 15.872], [8.095, 4.808, 22.721], [8.996, 3.995, 14.33], [6.984, 6.559, 23.008], [3.171, 10.063, 24.524], [8.43, 6.562, 24.53], [1.735, 3.064, 22.987], [6.685, 1.478, 18.811], [2.605, 6.494, 18.836], [9.647, 10.571, 20.728], [8.418, 6.851, 17.607], [6.987, 10.06, 23.003], [1.589, 9.663, 20.775], [4.292, 10.111, 20.553], [5.614, 3.058, 24.48], [5.568, 4.808, 22.521], [1.734, 6.565, 22.989], [2.85, 8.315, 22.705], [8.826, 4.842, 19.306], [8.098, 8.31, 22.716], [9.574, 8.311, 24.099], [10.484, 4.965, 20.473], [6.646, 6.482, 20.877], [5.57, 8.304, 22.521], [8.428, 3.058, 24.533], [9.576, 1.312, 24.098], [5.615, 6.557, 24.48], [9.902, 8.027, 16.908], [0.318, 4.814, 22.508], [5.381, 1.319, 20.37], [8.268, 8.241, 15.446], [10.339, 1.93, 15.781], [0.371, 3.064, 24.465], [2.754, 10.078, 19.202], [6.698, 3.148, 20.811], [4.317, 4.812, 24.102], [5.613, 10.061, 24.471], [7.597, 3.336, 18.922], [1.394, 6.583, 20.834], [2.852, 1.313, 22.703], [9.955, 10.092, 17.808], [4.317, 8.311, 24.102], [4.093, 2.971, 20.652], [6.214, 4.748, 18.686], [8.078, 10.382, 18.976], [2.848, 4.817, 22.706], [0.37, 6.562, 24.466], [1.325, 7.733, 14.376], [0.323, 1.318, 22.508], [4.318, 1.311, 24.1], [3.599, 8.335, 18.898], [1.298, 3.092, 20.874], [8.101, 1.311, 22.713], [5.208, 8.191, 20.32], [3.172, 3.064, 24.516], [3.171, 6.566, 24.521], [6.76, 7.921, 16.678], [10.325, 1.671, 20.456], [9.371, 6.621, 20.813], [3.417, 6.169, 17.048], [5.462, 8.746, 15.758], [0.585, 0.295, 16.597], [7.968, 6.735, 19.404], [2.289, 2.634, 17.182], [0.349, 9.425, 15.506], [4.833, 3.275, 16.554], [4.885, 5.086, 17.121], [6.815, 10.13, 20.711], [4.102, 0.502, 15.48], [8.41, 8.512, 13.573], [8.81, 2.764, 15.436], [3.82, 1.78, 16.778], [8.133, 3.422, 16.914], [9.438, 3.063, 21.092], [10.085, 8.15, 13.316], [9.356, 2.198, 12.18], [8.76, 8.508, 19.54], [4.066, 6.513, 20.505], [7.327, 9.589, 17.456], [4.487, 9.327, 13.387], [9.248, 1.849, 18.972], [2.197, 10.465, 17.293], [6.301, 7.672, 18.737]]}, "run_times": ["melt and quench of 2 cells with the learned potential PET-MAD, 64 runs (171 atoms): 2,274 to 5,690 s each on 4 vCPUs (AMD EPYC, Intel Xeon).", "r²SCAN relaxation, 128 runs (171 atoms): 137 to 883 s each on 16 vCPUs (AMD EPYC, Intel Xeon).", "HSE06 single point, 3 runs (171 atoms): 1,009 to 1,162 s each on 16 vCPUs (AMD EPYC)."]}